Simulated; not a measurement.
{"formula": "Ba3OTe2", "space_group": "Pnma", "property": "effective masses", "method": {"name": "r²SCAN+rVV10 without spin–orbit coupling or phonons, as the bare bands' conductivity masses, averaged over each edge's carriers at 300 K", "program": "The DFT code and BoltzTraP2 26.3.1", "known_error": "In our tests against HSE06 with spin–orbit coupling, r²SCAN's mean masses were 8% off for the electrons of 12 semiconductors and 13% off for the holes of nine, which were mostly too light."}, "notes": ["A carrier's mass is the harmonic mean over directions.", "The distance to the next band is the least at one k-point, among the states within 0.1 eV of the edge.", "Spin–orbit coupling on its heavy atoms can change the masses markedly.", "The remaining notes are on the crystal's structure and ground state.", "The gap in r²SCAN+rVV10 is typically 20 to 30% too narrow, by our tests.", "With spin–orbit coupling a gap in r²SCAN+rVV10 is usually too narrow, so it needn't be nearer the real one than the gap without."], "caution": "The crystal's structure or ground state is in some doubt; see the notes after the results.", "structure": {"cell": {"a": 9.733, "b": 4.755, "c": 18.842}, "sites": [["Ba", "4c", 0.0188, 0.25, 0.1045], ["Ba", "4c", 0.1441, 0.25, 0.573], ["Ba", "4c", 0.3225, 0.25, 0.7631], ["O", "4c", 0.3669, 0.25, 0.6333], ["Te", "4c", 0.249, 0.25, 0.9523], ["Te", "4c", 0.4201, 0.25, 0.2118]], "relaxed_in": "r²SCAN+rVV10", "starting_structure": "a calculated one from the Alexandria database"}, "values": {"electron_mass_mₑ": 0.48, "electron_masses_by_direction_mₑ": {"along b": 0.26, "along a": 0.52, "along c": 1.8}, "electron_density_of_states_mass_mₑ": 0.59, "effective_density_of_conduction_states_at_300_K_per_cm3": 1.1e+19, "conduction_bottom_at": "Γ", "distance_to_the_next_conduction_band_eV": 0.0, "hole_mass_mₑ": 0.91, "hole_masses_by_direction_mₑ": {"along b": 0.39, "along a": 2.6, "along c": 2.8}, "hole_density_of_states_mass_mₑ": 1.1, "effective_density_of_valence_states_at_300_K_per_cm3": 2.8e+19, "valence_top_at": "Γ", "distance_to_the_next_valence_band_eV": 0.0}, "ground_state": {"method": "r²SCAN+rVV10", "program": "dft", "energy_above_hull_meV_per_atom": 47, "magnetic_order": "none"}, "notes_on_the_results": {"notes": ["The remaining notes are on the crystal's structure and ground state.", "The ground state's band edges weren't searched for again with spin–orbit coupling, so its gap with that may be too wide."]}, "run_times": {"this_property": ["r²SCAN+rVV10 single point with band energies, 6 runs (24 atoms, 12 k-points): from 19 s (bands at 22 k-points) to 1.8 min (bands at 320 k-points) on 16 vCPUs (AMD EPYC), summing to 7.0 min.", "BoltzTraP2, band interpolation and Boltzmann transport (24 atoms, 10 bands, 325 irreducible k-points): 9 s on 4 vCPUs (AMD EPYC).", "Together these used 1.9 vCPU-hours."]}}